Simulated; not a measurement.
{"series": "Rh(acac)(cod)* → Rh(CH3C(O)CHC(CH2)O)(cod)* + H* (acac is acetylacetonate, C5H7O2) (cod is 1,5-cyclooctadiene, C8H12) on Rh(211)", "what_changes": "the layer that covers the face", "about": "These values are gathered from the members' own records, and the series may have further members that aren't given here. A pair of members is compared in the methods that have both. The methods disagree on it if two put it in opposite orders, each by more than any stated margin, and it's otherwise too close to tell if one is within that margin. Signs are counted likewise. A percentage is null where the mean size is within the margin. Agreement between methods doesn't show that they're right.", "quantities": [{"quantity": "the top above the free molecule, in eV", "methods_and_checks": ["Plane-wave PAW DFT. rev-vdW-DF2 made the structures and vibrations, from starts that learned potentials proposed, and r²SCAN+rVV10, optB88-vdW and RPBE are single points on those structures. optB88-vdW is close kin to rev-vdW-DF2, so their agreement shows little. RPBE has no dispersion, so it binds large fragments too weakly, to the slab and to each other. A star marks what is adsorbed. Energies are electronic, with no zero-point energy unless they say so. PET-MAD ran with D3 dispersion. A covered cell keeps its whole layer, and no barrier to getting through that is counted. Against 15 barriers of small molecules on Ru, Rh, Ir and NiAl, derived from measurements (three are those of functionals that match molecular beams, one of them RPBE), the mean absolute error was 0.41 eV (46% of the mean size) in rev-vdW-DF2, 0.50 (55%) in r²SCAN+rVV10, 0.35 (39%) in optB88-vdW and 0.16 (18%) in RPBE. On average rev-vdW-DF2 put the 7 from the gas 0.56 eV (77%) too low, the 5 splittings on the surface 0.29 eV (31%) too low and the 3 recombinations 0.28 eV (22%) too high. In rev-vdW-DF2, 29 differences between them of over 0.2 eV (0.87 on average) were 58% off, and 86% had the right sign. So rev-vdW-DF2 missed our pass mark (0.2 eV and 25%, with differences under 50% off and 85% right in sign). RPBE met it. Trends between faces are barely tested. No measured case had a halogen, a precursor or a large ligand, or was on Mo or a silicide. That check is of clean faces. Among spectators only two values were checked, water's binding among O on Ru and CO's barrier to burning among O on Rh (with 0.44 of a layer, against the measured 0.5), and the mean absolute error was 0.18 eV (20% of the mean size) in rev-vdW-DF2, 0.33 (37%) in r²SCAN+rVV10, 0.18 (21%) in optB88-vdW and 0.27 (30%) in RPBE. These are too few for a pass."], "members": [{"member": "none", "rev-vdW-DF2": -3.12, "r²SCAN+rVV10": -3.87, "optB88-vdW": -2.96, "RPBE": 0.42}, {"member": "acac*, 2 in the cell, or 1.1 a nm² (acac is acetylacetonate, C5H7O2)", "note": "Its own record lists doubts.", "rev-vdW-DF2": -3.12, "r²SCAN+rVV10": -3.83, "optB88-vdW": -3.07, "RPBE": 0.86}, {"member": "Si*, 8 in the cell, or 4.5 a nm²", "note": "Its own record lists doubts.", "rev-vdW-DF2": -2.55, "r²SCAN+rVV10": -3.28, "optB88-vdW": -2.46, "RPBE": 0.56}, {"member": "Al*, 10 in the cell, or 5.6 a nm²", "note": "Its own record lists doubts.", "rev-vdW-DF2": -2.68, "r²SCAN+rVV10": -3.19, "optB88-vdW": -2.76, "RPBE": 0.16}, {"member": "CH3*, 10 in the cell, or 5.6 a nm²", "note": "Its own record lists doubts.", "rev-vdW-DF2": -0.01, "r²SCAN+rVV10": -0.58, "optB88-vdW": -0.15, "RPBE": 4.21}, {"member": "CO*, 13 in the cell, or 7.3 a nm²", "note": "Its own record lists doubts.", "rev-vdW-DF2": -1.28, "r²SCAN+rVV10": -2.08, "optB88-vdW": -1.28, "RPBE": 3.52}, {"member": "NH*, 14 in the cell, or 7.9 a nm²", "note": "Its own record lists doubts.", "rev-vdW-DF2": -0.18, "r²SCAN+rVV10": -0.52, "optB88-vdW": -0.44, "RPBE": 1.84}, {"member": "O*, 14 in the cell, or 7.9 a nm²", "note": "Its own record lists doubts.", "rev-vdW-DF2": -0.25, "r²SCAN+rVV10": -0.62, "optB88-vdW": -0.54, "RPBE": 2.08}, {"member": "B*, 20 in the cell, or 11.2 a nm²", "note": "Its own record lists doubts.", "rev-vdW-DF2": -2.47, "r²SCAN+rVV10": -3.04, "optB88-vdW": -2.51, "RPBE": 0.75}, {"member": "H*, 20 in the cell, or 11.2 a nm²", "note": "Its own record lists doubts.", "rev-vdW-DF2": -1.67, "r²SCAN+rVV10": -2.47, "optB88-vdW": -1.64, "RPBE": 1.62}], "agreement": {"margin": 0.05, "all methods but RPBE": {"on_each_member's_sign": {"agree": 9, "disagree": 0, "too_close_to_tell": 1}, "on_each_pair's_order": {"agree": 40, "disagree": 2, "too_close_to_tell": 3}}, "all methods": {"on_each_member's_sign": {"agree": 0, "disagree": 10}, "on_each_pair's_order": {"agree": 33, "disagree": 10, "too_close_to_tell": 2}}, "r²SCAN+rVV10 against rev-vdW-DF2": {"on_each_member's_sign": {"agree": 9, "disagree": 0, "too_close_to_tell": 1}, "on_each_pair's_order": {"agree": 41, "disagree": 2, "too_close_to_tell": 2}, "mean_difference": -0.615, "mean_absolute_difference_as_percent_of_the_mean_size": 35.5, "mean_absolute_difference_in_changes_between_members_as_percent_of_their_mean_size": 13.7}, "optB88-vdW against rev-vdW-DF2": {"on_each_member's_sign": {"agree": 9, "disagree": 0, "too_close_to_tell": 1}, "on_each_pair's_order": {"agree": 43, "disagree": 0, "too_close_to_tell": 2}, "mean_difference": -0.048, "mean_absolute_difference_as_percent_of_the_mean_size": 6.6, "mean_absolute_difference_in_changes_between_members_as_percent_of_their_mean_size": 12.0}, "RPBE against rev-vdW-DF2": {"on_each_member's_sign": {"agree": 0, "disagree": 9, "too_close_to_tell": 1}, "on_each_pair's_order": {"agree": 37, "disagree": 7, "too_close_to_tell": 1}, "mean_difference": 3.33, "mean_absolute_difference_as_percent_of_the_mean_size": 192.4, "mean_absolute_difference_in_changes_between_members_as_percent_of_their_mean_size": 69.4}}}]}